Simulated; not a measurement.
{"material": "amorphous Al₅₉Sc₃₄Hf₇ oxide", "nominal_atomic_percent": {"Al": 23.27, "Hf": 2.76, "O": 60.55, "Sc": 13.41}, "how_its_cells_were_made": "The learned potential PET-MAD-S 1.6 cooled 6 melts of about 100 atoms (starting temperature 3100 to 3600 K) at 68 to 220 K/ps, with its pressure corrected to DFT's, to 45% of their starting temperature, and then to 300 K in a few ps. VASP, in r²SCAN+rVV10 without spin, then relaxed each glass's atoms and volume at 0 K. Springs kept the hot anions from pairing. So fast a quench leaves more disorder than a real glass has, and the composition may really crystallise or unmix.", "cell": "Number 4 of 6. One cell's values scatter about the glass's.", "atoms_in_the_cell": {"Al": 23, "Hf": 3, "O": 60, "Sc": 13}, "structure": {"method": "A learned potential's quench, last relaxed in r²SCAN+rVV10 by our DFT code.", "cubic_cell_side_angstrom": 10.548, "positions_angstrom": {"Al": [[4.76, 5.72, 3.59], [3.05, 10.09, 2.33], [9.07, 3.86, 9.18], [2.52, 3.04, 5.24], [4.34, 8.96, 0.18], [3.52, 4.37, 0.88], [5.28, 2.48, 6.48], [4.9, 0.0, 4.27], [8.53, 2.72, 3.03], [1.0, 5.63, 9.68], [6.68, 0.54, 1.51], [3.86, 7.06, 8.41], [8.81, 6.4, 6.8], [9.69, 1.26, 0.54], [0.59, 8.39, 7.32], [10.44, 8.87, 2.51], [8.37, 9.47, 7.22], [2.29, 1.26, 0.38], [5.94, 2.9, 10.17], [8.01, 1.89, 6.5], [5.81, 8.34, 2.83], [0.61, 1.12, 8.74], [1.74, 5.6, 6.92]], "Hf": [[5.66, 7.71, 6.26], [1.31, 2.8, 2.69], [1.07, 8.79, 10.28]], "O": [[4.41, 6.7, 4.97], [6.34, 3.89, 6.33], [7.97, 6.62, 0.78], [8.29, 0.33, 0.76], [1.02, 6.72, 0.63], [6.88, 9.32, 1.92], [10.0, 7.24, 3.06], [5.2, 3.75, 1.01], [4.93, 0.51, 2.52], [1.16, 7.03, 6.19], [1.23, 9.47, 6.03], [8.34, 4.51, 2.74], [2.7, 5.01, 10.04], [5.27, 1.57, 4.93], [5.82, 4.32, 3.73], [9.37, 8.07, 6.95], [3.82, 8.27, 7.07], [0.61, 9.78, 8.53], [7.04, 2.01, 2.48], [1.63, 8.97, 1.86], [2.24, 1.83, 9.21], [9.9, 8.7, 0.77], [2.52, 2.96, 1.02], [8.51, 2.71, 4.86], [5.02, 3.5, 8.79], [2.09, 7.14, 3.77], [5.75, 9.02, 4.47], [3.25, 9.93, 4.15], [8.48, 5.52, 8.26], [8.77, 3.14, 7.48], [3.7, 5.51, 2.19], [6.07, 6.63, 2.77], [3.27, 5.59, 7.64], [6.47, 1.47, 7.35], [1.62, 4.52, 5.55], [3.22, 3.18, 3.67], [0.88, 4.55, 8.06], [9.83, 2.19, 9.59], [7.39, 3.89, 9.98], [2.05, 0.98, 2.22], [3.27, 10.32, 0.35], [5.58, 6.67, 8.16], [5.96, 1.2, 10.46], [10.15, 10.16, 3.59], [8.85, 0.34, 6.31], [3.27, 7.82, 9.93], [8.23, 9.76, 8.95], [4.21, 8.49, 1.94], [9.93, 2.25, 2.04], [3.55, 2.76, 6.62], [1.0, 2.24, 4.65], [6.64, 9.26, 7.03], [9.51, 5.3, 5.59], [0.67, 0.44, 0.1], [7.23, 6.43, 5.97], [5.88, 9.0, 10.01], [0.91, 7.26, 8.75], [0.65, 4.75, 2.75], [0.55, 1.71, 7.06], [10.11, 4.8, 10.33]], "Sc": [[0.51, 6.06, 4.3], [0.16, 0.38, 5.28], [7.94, 8.74, 0.26], [3.0, 3.57, 8.49], [6.88, 5.21, 1.53], [5.08, 2.58, 3.05], [6.4, 10.49, 8.8], [2.69, 8.3, 5.28], [7.51, 4.68, 4.86], [9.81, 5.89, 1.5], [10.43, 3.43, 6.36], [2.51, 7.09, 1.9], [6.54, 4.92, 8.1]]}}, "density": {"method": "The volume that VASP's r²SCAN+rVV10 gave after the learned potential's quench.", "known_error": "It was 4% from the measured density (root mean square) in 45 oxide glasses and dense films.", "g_per_cm3": 3.82}, "thermal_conductivity": {"method": "Calculated by the harmonic theory of Allen and Feldman, in r²SCAN+rVV10 without spin, by our plane-wave PAW DFT code. That relaxed the cell's atoms again at its volume, to 0.003 eV/Å, and found its force constants by perturbation theory, at 500 eV and Γ. They were interpolated to 4×4×4 wavevectors, with the long-ranged forces of the Born charges. A mode's diffusivity sums its couplings to the others by the heat flux, and we gave that sum's delta function a Gaussian's standard deviation of 1.4 meV, which is four spacings of the lower half of the modes. The modes have Bose–Einstein statistics, and the structure is frozen at every temperature. Anharmonicity, the long free paths of sound waves, any electrons' heat and a film's interfaces are left out.", "known_error": "It usually reads low, and it failed its check on films. For about 55 bulk oxide glasses at room temperature, it gave a median 0.8 of the measured value, and 0.65 to 1.1 for eight in ten. About a quarter of those were measured as diffusivities, which we multiplied by our own heat capacities. For 19 oxide and nitride films the median was 0.8 too, but that range was 0.5 to 1.6, and it predicted the changes between one laboratory's films no better than assuming none. In–Zn and In–Ga–Zn oxides read 0.45 to 0.75, and no oxide of Hf or Zr could be checked. Other temperatures are nearly unchecked, and the cold values can be much lower still, as Si₃N₄'s was at 100 K.", "at_300_k_w_per_m_k": 1.15, "along_x_y_and_z_at_300_k_w_per_m_k": [1.05, 1.22, 1.18], "by_temperature_w_per_m_k": {"100 K": 0.475, "150 K": 0.725, "200 K": 0.913, "250 K": 1.05, "300 K": 1.15, "400 K": 1.28, "500 K": 1.35, "600 K": 1.4}}, "dielectric_response": {"method": "Perturbation theory in r²SCAN+rVV10 by our DFT code, on a shifted 2×2×2 mesh, with the ions' part from the harmonic modes at Γ. One soft mode can dominate that part in a cell.", "known_error": "These weren't themselves checked against measurements. In 356 oxide cells both constants were a median 2% above those of a method in VASP, whose static constant erred by about 25% against measured oxides. That one was 1.6 to 1.8 times too high for five of nine films with much La or Zr, and only 0.4 to 0.6 of the four highest measured constants, those of Nb₂O₅, SrTa₂O₆, LaLuO₃ and a bismuth borate.", "electronic_dielectric_constant": 3.32, "static_dielectric_constant": 11.4, "mean_born_charges_e": {"Al": 2.79, "Hf": 4.72, "O": -2.08, "Sc": 3.57}}, "notes_on_the_results": {"remarks": ["1 of the 6 melts showed Bragg peaks at first, and ended amorphous only when cooled again, faster."]}, "run_times": ["r²SCAN+rVV10 relaxation, perturbation theory with a field and Allen–Feldman sums in our DFT code (99 atoms): 444 s on 16 vCPUs (AMD EPYC)."]}